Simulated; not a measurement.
{"formula": "BaAuPuS3", "space_group": "Cmcm", "property": "band gap", "method": {"name": "HSE06, without phonons or spin–orbit coupling", "program": "dft", "known_error": "We have no test on such magnets, and in our tests on four magnetic dioxides of actinides HSE06 missed the measured gap by 0.3 eV on average."}, "notes": ["The least direct gap is taken within one spin.", "Spin–orbit coupling, which is left out, splits a partly filled f shell, and may change this gap markedly.", "Coordinates of k are in the reciprocal axes of the conventional cell.", "The remaining notes are on the crystal's structure and ground state.", "A partly filled 5f shell has several states in r²SCAN, and a calculation can end in one that is up to 0.1 eV per atom above the lowest, with another gap and another ranking of the magnetic orders.", "r²SCAN puts the filled 5f levels of plutonium too high and the empty ones too low, so the real gap may be much wider than r²SCAN's.", "r²SCAN can choose the wrong magnetic order, or give one to a crystal that really has none."], "caution": "The crystal's structure or ground state is in some doubt; see the notes after the results.", "structure": {"cell": {"a": 4.158, "b": 13.761, "c": 10.475}, "sites": [["Ba", "4c", 0, 0.2537, 0.25], ["Au", "4c", 0, 0.539, 0.25], ["Pu", "4a", 0, 0, 0], ["S", "4c", 0, 0.9233, 0.25], ["S", "8f", 0, 0.3638, 0.5527]], "relaxed_in": "r²SCAN", "starting_structure": "a calculated one from the Alexandria database"}, "values": {"band_gap_eV": 1.76, "gap_type": "indirect", "valence_top_at": "Γ", "conduction_bottom_at": "zone-boundary point k = (0, 1, 0)", "least_direct_gap_eV": 1.93, "least_direct_gap_at": "zone-boundary point k = (0, 1, 0)", "band_gap_with_spin_orbit_eV": null}, "ground_state": {"method": "r²SCAN", "program": "dft", "energy_above_hull_meV_per_atom": 40, "band_gap_eV": 0.48, "band_gap_with_spin_orbit_eV": 0.48, "magnetic_order": "ferromagnetic", "kind_of_order_is_decided_in_this_method": false}, "notes_on_the_results": {"notes": ["Both edges belong to the majority spin.", "HSE06 with spin–orbit coupling isn't set up here for magnets. The change that the coupling makes in r²SCAN would leave a gap of 1.76 eV, but what it does to this partly filled shell there needn't hold in HSE06.", "The remaining notes are on the crystal's structure and ground state.", "The ground state's moments on plutonium are the spins alone, without the orbital moments that spin–orbit coupling brings. The real moments on plutonium, and their order, may be quite different, or they may vanish.", "The magnetic order is undecided, since the lowest states are too close to rank with confidence.", "The magnetic order is in doubt, since the runs that ranked the orders may have filled the orbitals differently.", "A run with spin–orbit coupling can settle in several states, so it was started both afresh and from the saved density of a run without the coupling. The start from the density gives the values with the coupling, since it ended 71 meV per Pu atom below the fresh start, which had a gap of 0.44 eV. The run without the coupling on the same k-mesh was started from the saved density too, since a fresh one doesn't reliably find the ground state. These starts can't rule out a still lower state. Each run that read the density was on the DFT code, and its time includes a repeat of the run that saved it."]}, "run_times": {"this_property": ["HSE06 single point with band energies, 2 runs (12 atoms, 24 k-points, bands at 6 k-points, spin-polarised): 3.9 to 5.9 min each on 16 vCPUs (Intel Xeon).", "PBEsol+U single point, 2 runs (12 atoms, 12 k-points, spin-polarised): 21 s to 3.0 min each on 4 vCPUs (Intel Xeon).", "PBEsol+U search for the lowest filling of the orbitals (12 atoms, 12 k-points, spin-polarised, light settings): 10 min on 4 vCPUs (Intel Xeon).", "Together these used 3.5 vCPU-hours."]}}